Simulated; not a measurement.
{"formula": "InSbO4", "space_group": "P2_1/c", "property": "point defect", "of": {"defect": "In on Sb's site"}, "method": {"name": "DD-RSH-CAM supercell at one k-point, with the atoms held where r²SCAN left them after a search in PBEsol (or, for a state with two separate holes, where PBEsol+U then moved them), and corrected for its size", "program": "Our DFT code for the hybrid's energies, with VASP 6.6.1 for the search and the defect's orbitals, our DFT code for the band gap and the permittivities, and pydefect 0.10.1 for the correction", "known_error": "This sort of defect wasn't checked systematically, but donors' levels deeper than 0.1 eV were 0.4 eV from measured ones on average, and anion vacancies' 0.2 eV. No level for a second hole on a separate O was checked against measurement. Those checks against measurement, and any on this hybrid's levels in the notes, took its energies from VASP, and weren't repeated with our DFT code's, which are used here."}, "notes": ["Charges from +2 to −2 were calculated, in a supercell of 72 atoms whose images lie 9.6 Å apart. There, at one mean-value k-point, away from Γ, VASP relaxed 16 defect structures with PBEsol, and then, with r²SCAN, the best at each charge that the defect held. A relaxation stops, often at its first step in the second functional, once it is predicted to gain under 4 meV more in the first or 8 meV in the second, and that gain is counted. One that runs out of steps may have up to 50 meV left. The size correction (after Kumagai and Oba) uses a static permittivity of 9.8 to 13.0 by axis.", "In our tests on nine oxides of Zn, Cd or main-group metals, DD-RSH-CAM's gap was always wider than the measured one, by 0.7 eV on average. So this gap may be too wide, and levels may lie nearer one edge or both than is given.", "The remaining notes are on the crystal's structure and ground state.", "The gap of an oxide of Zn, Cd, In or tetravalent Sn in r²SCAN is often half the real one."], "caution": "Some of these results are doubtful; see the notes after them.", "values": {"host_band_gap_eV": 4.02, "stable_charges": [0, -1, -2], "further_charges_may_be_stable": true, "transition_levels": [{"charges": "0/-1", "above_valence_band_eV": null, "below_conduction_band_eV": null}, {"charges": "-1/-2", "above_valence_band_eV": 2.71, "below_conduction_band_eV": 1.31}]}, "structure": {"cell": {"a": 5.754, "b": 4.802, "c": 5.691, "beta": 111.22}, "sites": [["In", "2a", 0, 0, 0], ["Sb", "2d", 0.5, 0, 0.5], ["O", "4e", 0.1712, 0.1714, 0.3686], ["O", "4e", 0.3631, 0.7141, 0.6737]], "relaxed_in": "r²SCAN", "starting_structure": "a calculated one from the Alexandria database"}, "ground_state": {"method": "r²SCAN", "program": "our DFT code", "energy_above_hull_meV_per_atom": 0, "magnetic_order": "none"}, "notes_on_the_results": {"notes": ["VASP then ran DD-RSH-CAM on four of the defect's structures and on the perfect cell, with the atoms held. Those are the states that were stable in r²SCAN or might become so, and the hybrid hasn't tested any other charge. The valence-band top is the perfect cell's highest level, moved by r²SCAN's step from its k-point to the true top, and the gap of 4.0 eV is DD-RSH-CAM's by our DFT code. These values leave out spin–orbit coupling, which hardly changes the ground state's gap. DD-RSH-CAM's share of exact exchange falls from 100% at short range to 24% at long range, which is the inverse of the crystal's electronic permittivity, and is half way between at 0.3 Å. Our DFT code then ran each of VASP's DD-RSH-CAM supercells again, with its own PAW files, starting from VASP's spins, and sought no other spin. The hybrid's energies and forces, the potentials for its size corrections and the perfect cell's levels are all our DFT code's. VASP's runs give only the shapes and heights of the defect's orbitals, which decide whether a state counts, and the atoms' shares of the spin.", "At a charge of 0, DD-RSH-CAM was also run on a state with two holes on separate O atoms and parallel spins, which PBEsol and r²SCAN seldom keep. For its structure, VASP relaxed the state at a charge of −1 in PBEsol with a Hubbard U of 7 eV on O's 2p shell. It then started a second hole on the nearby O at which an electron's energy is highest. The atoms' moves as that hole settled were added to the structure that the hybrid has at −1, and the atoms were held there. No energy here includes the U. With its holes 4.4 Å apart, and both 2.2 Å from the defect, it lies 1.12 eV below the search's own state at a charge of 0, and so is the one that counts. The search's state has no spin, and holds both holes in an O–O bond of 1.54 Å, a peroxide. The search may have missed a peroxide on another pair of O atoms that is lower than either state. That would put the second hole's level further above the valence-band top, and could leave the charge between the two levels unstable. The separate holes were calculated on no other pair of O atoms, nor with opposed spins, so a state with two holes may lie lower than any here. Nor was a third hole started on a further O, which might add a level.", "As the Fermi level rises through the gap, the defect's charge goes from 0 to −1, then −2. (−1/−2) lies 2.71 eV above the valence-band top and 1.31 eV below the conduction-band bottom. No positive state was found to be stable in the gap.", "At a charge of −2, it has 6 O at 2.08 to 2.17 Å, where Sb had 6 O at 1.95 to 2.02 Å. At a charge of −1, with one unpaired electron and 89% of the atoms' spin on one O, it has 6 O at 2.05 to 2.21 Å, where Sb had 6 O at 1.95 to 2.02 Å. At a charge of 0, with two unpaired electrons and 88% of the atoms' spin on two O, it has 6 O at 2.09 to 2.20 Å, where Sb had 6 O at 1.95 to 2.02 Å.", "With self-interaction taken out, the study in r²SCAN traps a hole 1.64 eV from the valence-band top, at a charge of −1. Methods can differ by half an eV or more on such a carrier, even on one structure.", "At a charge of +1, r²SCAN's own state would be stable. It is left out, since this method can't put a further hole's energy on the same footing as the trapped first one's, so the defect may well turn positive.", "Except in the state with two separate holes, each charge's spin was chosen at a k-point that splits degenerate levels, and in PBEsol unless another came close there, so a higher one may be the true one. Only the nearest neighbours are listed, so longer bonds may be left out.", "With two or more holes, this defect may have a lower structure than the search found, since two O atoms can then bond, and not every pair was tried. So the values that this is likeliest to change aren't given, and the others are for the structures that were found."]}, "run_times": {"this_property": ["Our DFT code, r²SCAN DFPT permittivity and Born charges with their ground state (12 atoms, 96 k-points, further k-points of its own for the field's response): 72 s on 16 vCPUs (AMD EPYC).", "Our DFT code, RPA@r²SCAN dielectric matrix at one q-point with its ground state (12 atoms, 6 k-points, 1,316 empty bands, 150 eV screening cutoff): 32 s on 16 vCPUs (Intel Xeon).", "Our DFT code, DD-RSH-CAM single point (12 atoms, 64 k-points): 35 s on 16 vCPUs (Intel Xeon).", "Our DFT code, r²SCAN single point (12 atoms, 64 k-points): 11 s on 4 vCPUs (AMD EPYC).", "Our DFT code, HSE06 single point (12 atoms, 64 k-points): 28 s on 16 vCPUs (AMD EPYC).", "Our DFT code, r²SCAN single point with band energies (12 atoms, 126 k-points, bands at 4 k-points): 13 s on 4 vCPUs (AMD EPYC).", "Our DFT code, r²SCAN DFPT Γ-point phonons, permittivity and Born charges with their ground state (12 atoms, 96 k-points, further k-points of its own for the field's response): 83 s on 16 vCPUs (AMD EPYC).", "pydefect, finite-size charge corrections, 28 runs: 2 to 4 s each on 4 vCPUs, summing to 69 s.", "Our DFT code, DD-RSH-CAM single point of a supercell, 6 runs (72 atoms, 1 k-point): from 2.6 min to 21 min (spin-polarised) on 4 vCPUs (Intel Xeon), summing to 51 min.", "Its runs, timed or not, include those on the perfect crystal, and the semilocal search for the defect's structures."]}}